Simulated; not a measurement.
{"formula": "AgCr2S4", "space_group": "Fd-3m", "property": "vacancy", "of": {"defect": "Ag vacancy", "charge": 0}, "method": {"name": "r²SCAN supercell, relaxed in a fixed cell", "program": "dft", "known_error": "In 25 pure metals the vacancy's energy was 0.3 eV from the measured one on average and up to 1.1 eV off; no alloy or metallic compound was checked, and of magnetic compounds only two oxides, whose O vacancies were 0.3 and 0.9 eV too high."}, "notes": ["It is in a ferromagnetic supercell of 56 atoms that repeats every 10.1 Å.", "In the compound the chemical potential of Ag is at most its element's, and wherever it is lower, the vacancy costs less by as much.", "The remaining notes are on the crystal's structure and ground state.", "Without a U, r²SCAN can turn an insulating sulfide or selenide with moments into a metal, as r²SCAN did GaV₄S₈ in our tests, though most such metals had no gap in HSE06 either.", "r²SCAN can give a metal moments that are too large, or that the real one lacks, and can choose the wrong order."], "caution": "The crystal's structure or ground state is in some doubt; see the notes after the results.", "values": {"formation_energy_with_its_atom_put_in_its_element_eV": 1.44, "the_same_with_no_atom_moved_eV": 1.56, "element_as": "fcc Ag (space group Fm-3m)", "change_of_net_moment_muB": -1.0}, "structure": {"origin_choice": 2, "cell": {"a": 10.142}, "sites": [["Ag", "8a", 0.125, 0.125, 0.125], ["Cr", "16d", 0.5, 0.5, 0.5], ["S", "32e", 0.2641, 0.2641, 0.2641]], "relaxed_in": "r²SCAN", "starting_structure": "a calculated one from the Materials Project"}, "ground_state": {"method": "r²SCAN", "program": "dft", "energy_above_hull_meV_per_atom": 5, "magnetic_order": "ferromagnetic"}, "notes_on_the_results": {"notes": ["Relaxing moves the nearest atoms: 4 S by 0.09 Å inwards.", "A learned potential (PET-OMat) gave DFT its first guess, and found no other low minimum by pushing the atoms around this vacancy.", "The remaining notes are on the crystal's structure and ground state.", "Learned potentials relaxed some other structures of this formula and put them higher, and DFT didn't calculate them, so one may still be lower."]}, "run_times": {"this_property": ["The learned potential PET-OMat, relaxations of a supercell with a vacancy (55 atoms, 1 defect position): 29 s on 16 vCPUs (AMD EPYC).", "r²SCAN relaxation in a fixed cell, 2 runs (3×3×3 k-mesh, spin-polarised): 40 s (55 atoms, 3 steps) and 41 s (56 atoms, 4 steps) on 16 vCPUs (AMD EPYC).", "r²SCAN single point, 3 runs (spin-polarised): from 10 s (14 atoms, 8×8×8 k-mesh) to 79 s (55 atoms, 128 k-points) on 16 vCPUs (AMD EPYC), summing to 2.0 min.", "r²SCAN single point (14 atoms, 108 k-points, spin-polarised): 14 s on 4 vCPUs (AMD EPYC).", "Together these used 63 vCPU-minutes.", "Its runs, timed or not, include those on the perfect crystal, but not any shared ones behind its element's energy."]}}